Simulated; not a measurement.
{"formula": "MgTi2O4", "space_group": "P1", "property": "relaxed structure and formation energy", "method": {"name": "r²SCAN+U (U = 1.4 eV on Ti)", "program": "dft", "known_error": "On oxides and halides with a U in our tests, it missed measured formation enthalpies by 0.03 eV per atom and volumes by 1% on average. Its competing phases and elements may have used any of our builds. Put on one zero, their energies agreed within 0.13 meV per atom in nine of ten, but about one magnetic run in fifty ended in another state."}, "notes": ["A learned potential took the relaxation's first steps, and DFT finished it. No distortion of lower symmetry was looked for, except any that an order of spins or orbitals brings, so the crystal may be unstable against one.", "The hull is built from a list of measured and predicted phases of these elements, in the same method. Most of those were relaxed by a learned potential and then loosely by DFT, which in a few left the potential's cell as it was.", "The energies of the metals with a U, and of O₂, F₂ and Cl₂, each have a shift that is fitted to measured formation enthalpies.", "A label such as Mg1 counts that element's sites, in the structure's order.", "The formation energy is relative to hcp Mg, Ti's fitted energy and O₂'s fitted energy.", "In our tests on six oxides and oxyhalides of Ti or V with one d electron, the gap in r²SCAN with a U was 0.1 to 0.7 eV too narrow in three, but about 0.8 too wide in the three whose measured gaps are only 0.1 to 0.2 eV.", "r²SCAN+U can choose the wrong magnetic order, or give one to a crystal that really has none.", "A U can give moments to a compound with one d electron that really has none, as it does the metal SrVO₃, and VO₂, whose ions really pair.", "With a U, an order of the d orbitals can distort a crystal far more than it really does."], "caution": "Some of these results are doubtful; see the notes after them.", "structure": {"cell": {"a": 5.959, "b": 6.074, "c": 19.993, "alpha": 98.55, "beta": 90.08, "gamma": 119.37}, "sites": [["Mg", "1a", 0, 0, 0], ["Mg", "1a", 0.0271, 0.0542, 0.5955], ["Mg", "1a", 0.1233, 0.247, 0.8748], ["Mg", "1a", 0.2463, 0.4889, 0.749], ["Mg", "1a", 0.2833, 0.5637, 0.3425], ["Mg", "1a", 0.4888, 0.9842, 0.4996], ["Mg", "1a", 0.7566, 0.5104, 0.2497], ["Mg", "1a", 0.878, 0.7536, 0.1252], ["Ti", "1a", 0.0003, 0.4965, 0.0003], ["Ti", "1a", 0.2244, 0.4469, 0.1602], ["Ti", "1a", 0.2584, 0.9951, 0.749], ["Ti", "1a", 0.2621, 0.0119, 0.2507], ["Ti", "1a", 0.3739, 0.7413, 0.623], ["Ti", "1a", 0.4675, 0.9365, 0.9079], ["Ti", "1a", 0.4874, 0.4935, 0.4987], ["Ti", "1a", 0.4971, 0.4966, 0.0009], ["Ti", "1a", 0.5289, 0.0573, 0.0924], ["Ti", "1a", 0.6268, 0.2531, 0.3742], ["Ti", "1a", 0.7205, 0.4378, 0.6515], ["Ti", "1a", 0.7365, 0.9933, 0.7482], ["Ti", "1a", 0.7532, 0.0133, 0.2502], ["Ti", "1a", 0.7793, 0.5586, 0.8422], ["Ti", "1a", 0.9676, 0.9397, 0.4056], ["Ti", "1a", 0.995, 0.4978, 0.499], ["O", "1a", 0.0585, 0.1136, 0.1854], ["O", "1a", 0.0608, 0.122, 0.697], ["O", "1a", 0.0728, 0.6624, 0.1918], ["O", "1a", 0.0859, 0.6346, 0.6877], ["O", "1a", 0.1644, 0.8455, 0.0561], ["O", "1a", 0.1763, 0.838, 0.5577], ["O", "1a", 0.1832, 0.3657, 0.0594], ["O", "1a", 0.1881, 0.382, 0.5605], ["O", "1a", 0.3026, 0.6043, 0.937], ["O", "1a", 0.3144, 0.1203, 0.4371], ["O", "1a", 0.3165, 0.1505, 0.9422], ["O", "1a", 0.3155, 0.616, 0.4428], ["O", "1a", 0.4313, 0.3659, 0.8125], ["O", "1a", 0.4321, 0.8603, 0.8087], ["O", "1a", 0.4432, 0.3554, 0.308], ["O", "1a", 0.4486, 0.8918, 0.3099], ["O", "1a", 0.5563, 0.1117, 0.6825], ["O", "1a", 0.5582, 0.6317, 0.6903], ["O", "1a", 0.5733, 0.1455, 0.1901], ["O", "1a", 0.5924, 0.6629, 0.1918], ["O", "1a", 0.655, 0.8472, 0.5619], ["O", "1a", 0.6645, 0.3534, 0.5521], ["O", "1a", 0.682, 0.8454, 0.0561], ["O", "1a", 0.6971, 0.3916, 0.0634], ["O", "1a", 0.8064, 0.1292, 0.4387], ["O", "1a", 0.811, 0.6309, 0.4363], ["O", "1a", 0.8136, 0.6268, 0.9371], ["O", "1a", 0.8336, 0.1507, 0.942], ["O", "1a", 0.9171, 0.3557, 0.3074], ["O", "1a", 0.9353, 0.3676, 0.8119], ["O", "1a", 0.9379, 0.8748, 0.815], ["O", "1a", 0.9393, 0.8772, 0.3115]], "relaxed_in": "r²SCAN+U (U = 1.4 eV on Ti)", "before_relaxation": {"source": "a calculated one from the Materials Project", "space_group": "Cm", "cell": {"a": 10.703, "b": 5.924, "c": 20.015, "beta": 101.44}, "sites": [["Mg", "2a", 0, 0, 0], ["Mg", "2a", 0.0365, 0, 0.5945], ["Mg", "2a", 0.1205, 0, 0.8722], ["Mg", "2a", 0.2423, 0, 0.7502], ["Mg", "2a", 0.2824, 0, 0.3454], ["Mg", "2a", 0.4935, 0, 0.5019], ["Mg", "2a", 0.7537, 0, 0.2512], ["Mg", "2a", 0.8776, 0, 0.1267], ["Ti", "2a", 0.2203, 0, 0.1608], ["Ti", "2a", 0.3812, 0, 0.6282], ["Ti", "2a", 0.4711, 0, 0.908], ["Ti", "2a", 0.5304, 0, 0.0912], ["Ti", "2a", 0.6298, 0, 0.3776], ["Ti", "2a", 0.7259, 0, 0.6526], ["Ti", "2a", 0.7818, 0, 0.8408], ["Ti", "2a", 0.9742, 0, 0.4041], ["Ti", "4b", 0.0073, 0.2702, 0.2547], ["Ti", "4b", 0.2505, 0.243, 0.0001], ["Ti", "4b", 0.2509, 0.2565, 0.498], ["Ti", "4b", 0.4957, 0.2287, 0.7449], ["O", "2a", 0.058, 0, 0.696], ["O", "2a", 0.0609, 0, 0.19], ["O", "2a", 0.1879, 0, 0.0632], ["O", "2a", 0.2011, 0, 0.5604], ["O", "2a", 0.3095, 0, 0.4448], ["O", "2a", 0.311, 0, 0.9377], ["O", "2a", 0.4347, 0, 0.8102], ["O", "2a", 0.4438, 0, 0.3146], ["O", "2a", 0.5632, 0, 0.189], ["O", "2a", 0.5719, 0, 0.6827], ["O", "2a", 0.6831, 0, 0.5564], ["O", "2a", 0.6916, 0, 0.0617], ["O", "2a", 0.8135, 0, 0.9382], ["O", "2a", 0.821, 0, 0.4361], ["O", "2a", 0.938, 0, 0.3076], ["O", "2a", 0.9376, 0, 0.8095], ["O", "4b", 0.0666, 0.2594, 0.4397], ["O", "4b", 0.07, 0.2411, 0.9401], ["O", "4b", 0.1804, 0.2655, 0.3109], ["O", "4b", 0.1814, 0.2465, 0.811], ["O", "4b", 0.3132, 0.238, 0.6891], ["O", "4b", 0.3211, 0.2559, 0.1906], ["O", "4b", 0.4246, 0.2377, 0.562], ["O", "4b", 0.4313, 0.2598, 0.06]]}}, "values": {"formation_energy_eV_per_atom": -3.073, "energy_above_hull_meV_per_atom": 57, "band_gap_eV": 0.58, "gap_is_direct": false, "least_direct_gap_eV": 0.65, "density_g_per_cm3": 3.93, "volume_Å3_per_atom": 11.09, "magnetic_order": "ferrimagnetic", "kind_of_order_is_decided_in_this_method": false, "net_moment_μB_per_formula_unit": 0.5, "dimensions_of_bonding": 3, "is_polar": true, "nearest_neighbours_Å": {"Ti–O": 1.84, "Mg–O": 1.96}, "neighbours": {"Mg1, Mg3, Mg4, Mg6, Mg7 and Mg8": "6 O at 2.04 to 2.15 Å [MgO₆ octahedron, angles 84 to 97°]", "Mg2 and Mg5": "4 O at 1.96 to 2.00 Å [MgO₄ tetrahedron, angles 104 to 112°]", "Ti1, Ti4, Ti5, Ti7, Ti8, Ti13 and Ti16": "6 O at 1.96 to 2.17 Å [TiO₆ octahedron, uneven bonds, angles 84 to 96°]", "Ti2, Ti6, Ti9 and Ti11": "4 O at 1.92 to 1.99 Å [TiO₄ tetrahedron, angles 103 to 115°]", "Ti3, Ti10 and Ti12": "6 O at 2.04 to 2.21 Å [TiO₆ octahedron, angles 85 to 94°]", "Ti14 and Ti15": "4 O at 1.84 to 1.88 Å [TiO₄ tetrahedron, angles 106 to 113°]", "O1, O4, O7, O9, O18, O19 and O24": "3 Ti at 1.92 to 2.13 Å and 1 Mg at 2.07 to 2.10 Å", "O2, O6, O12, O15, O21 and O29": "2 Mg at 1.97 to 2.08 Å and 2 Ti at 1.96 to 2.09 Å", "O3, O5, O11, O20, O23 and O28": "2 Ti at 1.96 to 2.02 Å and 2 Mg at 2.07 to 2.11 Å", "O8 and O16": "1 Mg at 1.96 to 1.98 Å and 3 Ti at 2.05 to 2.11 Å", "O10, O25, O27 and O32": "3 Ti (1 at 1.85 to 1.88 and 2 at 2.11 to 2.16 Å) and 1 Mg at 2.11 to 2.15 Å", "O13 and O30": "2 Ti (1 at 1.85 and 1 at 2.15 to 2.16 Å) and 2 Mg at 2.10 to 2.12 Å", "O14 and O22": "3 Ti at 1.96 to 2.09 Å and 1 Mg at 2.05 to 2.12 Å", "O17": "4 Ti (1 at 1.93 and 3 at 2.11 Å)", "O26": "4 Ti (1 at 1.84, 1 at 2.14 and 2 at 2.17 Å)", "O31": "3 Ti (1 at 1.85, 1 at 2.20 and 1 at 2.21 Å) and 1 Mg at 2.12 Å"}, "shortest_distances_of_other_pairs_Å": {"Ti–Ti": 2.85, "Mg–Ti": 2.97, "Mg–Mg": 2.99}, "lowest_mixture_of_other_formulas": [{"formula": "Ti2O3", "space_group": "Immm", "share_of_atoms": 0.714, "formation_energy_eV_per_atom": -3.146, "structure_is_from": "OQMD"}, {"formula": "MgO", "space_group": "Fm-3m", "share_of_atoms": 0.286, "formation_energy_eV_per_atom": -3.047, "structure_is_from": "the Materials Project"}], "energy_above_that_mixture_meV_per_atom": 44}, "measured": ["Measured on MgTi2O4 (spinel, Fd-3m): density 4.05 g/cm³ (pycnometry)."], "notes_on_the_results": {"notes": ["The crystal's relaxation began in space group Cm with 56 atoms in the primitive cell, and didn't keep that symmetry.", "Through its 4 to 6 O, each Mg shares edges with 0 to 2 Mg and 0 to 6 Ti, and corners with 0 to 3 Mg (Mg–O–Mg 119 to 121°) and 3 to 9 Ti. Through its 4 to 6 O, each Ti shares edges with 0 to 4 Mg and 0 to 4 Ti, and corners with 0 to 6 Mg and 3 to 9 Ti (Ti–O–Ti 116 to 128°).", "The crystal lies 57 meV per atom above another structure of this formula, one from the Materials Project in space group P4_1. That structure has a formation energy of −3.130 eV per atom and 11.2 Å³ per atom, and is listed with 28 atoms in its primitive cell. On its own mesh of k-points, that structure's gap is 1.3 eV in r²SCAN+U (a full calculation may find another magnetic order, and a gap that differs by about 1 eV).", "The magnetic order is undecided, since the lowest states are too close to rank with confidence.", "Against the structure on which the magnetic orders were first compared, the lowest one's relaxation shifts atoms by up to 0.09 Å.", "Occupations of the d shells' natural orbitals, out of 1 for each spin, with U = 1.4 eV on Ti: Ti2, majority 0.96, 0.21, 0.19, 0.15, 0.13 and minority 0.18, 0.17, 0.14, 0.11, 0.08; Ti5, majority 0.94, 0.25, 0.20, 0.13, 0.11 and minority 0.23, 0.20, 0.13, 0.11, 0.09; Ti6, majority 0.96, 0.22, 0.19, 0.15 × 2 and minority 0.17 × 2, 0.14, 0.11, 0.08; Ti9, majority 0.96, 0.21, 0.19, 0.15, 0.14 and minority 0.19, 0.17, 0.14, 0.11, 0.08. Other sites are left out.", "The electrons with a U may settle in several states, and this is the lowest that a search found in this cell. The orbitals with a U have less symmetry than the starting structure, and the atoms were free to follow.", "The band gap runs from the top of the valence bands at a point near k = (−0.51, 0.21, 0.24) in the majority spin to the bottom of the conduction bands at Γ in the other. The least direct gap within one spin lies at the zone-boundary point k = (0.5, −0.5, 0.5). Here k is in the reciprocal axes of the conventional cell."]}, "run_times": {"relaxation_and_ground_state": ["The learned potential PET-MAD, first guess at the structure, which DFT may not use (56 atoms): 20 s on 4 vCPUs (AMD EPYC).", "r²SCAN+U single point, 70 runs: from 15 s (56 atoms, 24 k-points, light settings) to 21 min (56 atoms, 84 k-points, spin-polarised) on 16 vCPUs, summing to 4.3 h.", "r²SCAN+U search for the lowest filling of the orbitals, 3 runs (56 atoms, 9 k-points, spin-polarised, light settings): 2.7 to 34 min each on 16 vCPUs (Intel Xeon), summing to 44 min.", "r²SCAN+U single point, 5 runs (56 atoms, spin-polarised): from 4.3 min to 16 min (both of those: 24 k-points, light settings) on 16 vCPUs (Intel Xeon), summing to 33 min.", "r²SCAN+U single point (112 atoms, 20 k-points, spin-polarised, light settings): 30 min on 32 vCPUs (Intel Xeon).", "r²SCAN+U relaxation, 9 runs (spin-polarised): from 8.6 min (56 atoms, 40 k-points, 10 steps) to 1.7 h (112 atoms, 25 k-points, 27 steps) on 16 vCPUs (Intel Xeon), summing to 3.4 h.", "r²SCAN+U single point, with its SCF unconverged (112 atoms, 20 k-points, spin-polarised, light settings): 21 min on 16 vCPUs (Intel Xeon).", "r²SCAN+U single point with band energies, 3 runs (56 atoms, 84 k-points, spin-polarised): from 6.1 min (bands at 59 k-points) to 9.1 min (bands at 132 k-points) on 16 vCPUs (Intel Xeon), summing to 23 min.", "Together these used 172 vCPU-hours."]}}